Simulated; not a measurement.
{"formula": "CaTi4S8", "space_group": "C2/m", "property": "magnetic ground state among collinear orders", "method": {"name": "r²SCAN", "program": "dft", "known_error": "On metals with no moment on V to Ni or in an f shell in our tests, it told rightly whether a magnet has a net moment or is an antiferromagnet in 4 of 7, gave moments to 7 of 18 that have no magnetic order, and made weak magnets' moments several times too large. Its competing phases and elements may have used any of our builds. Put on one zero, their energies agreed within 0.13 meV per atom in nine of ten, but about one magnetic run in fifty ended in another state."}, "notes": ["The moments are spins alone, and a site's is that within a sphere whose radius is about 0.4 of its atom's shortest bond.", "A label such as Ti1 counts that element's sites, in the structure's order."], "caution": "Some of these results are doubtful; see the notes after them.", "values": {"magnetic_order": "ferrimagnetic", "kind_of_order_is_decided_in_this_method": false, "net_moment_μB_per_formula_unit": 0.08, "magnetisation_T": 0.004, "site_moments_μB": {"Ti1": -0.04, "Ti2": 0.08}, "spin_polarisation_at_fermi_level_percent": -1, "list_of_orders": [{"order": "parallel spins (0.3 μB on Ti)", "energy_meV_per_magnetic_atom": 0}, {"order": "no moments", "energy_meV_per_magnetic_atom": 0.6}, {"order": "spins opposed in none of the Ti1–Ti2 pairs at 3.39 Å and all of the Ti2–Ti2 pairs at 6.70 Å (0.3 μB on Ti)", "energy_meV_per_magnetic_atom": 0.7}]}, "structure": {"cell": {"a": 11.896, "b": 6.867, "c": 9.013, "beta": 130.55}, "sites": [["Ca", "2a", 0, 0, 0], ["Ti", "4h", 0, 0.2576, 0.5], ["Ti", "4i", 0.2571, 0, 0.509], ["S", "4i", 0.0162, 0, 0.7026], ["S", "4i", 0.4785, 0, 0.2885], ["S", "8j", 0.2302, 0.2487, 0.2898]], "relaxed_in": "r²SCAN", "starting_structure": "a calculated one from the Alexandria database"}, "ground_state": {"method": "r²SCAN", "program": "dft", "energy_above_hull_meV_per_atom": 6}, "notes_on_the_results": {"notes": ["By their coarse meshes of k-points, the list's energies can be several meV off.", "The polarisation is averaged over about 0.1 eV, and is negative since it favours the minority spin.", "The crystal lies 6 meV per atom above another structure of this formula, one from the Materials Project in space group R-3m.", "The magnetic order is undecided, since the lowest states are too close to rank with confidence. The values are for one of them. Spins are parallel out to 3.33 Å, and opposed in all of the Ti1–Ti2 pairs at 3.38 Å and in none of the Ti2–Ti2 pairs at 3.44 Å. DFT often gives a metal weak moments that the real one lacks, so this one's may not be real.", "No state is clearly lower than this one, of those found from 22 collinear starts. The list's distances and energies, per Ti, are from rougher runs with fewer k-points, on the structure relaxed from parallel spins. With the two compared states relaxed and with the full k-points, the best other state (spins opposed in all of the Ti1–Ti2 pairs at 3.39 Å and all of Ti2–Ti2 at 6.70 Å) lies within 0.1 meV per Ti of it. One rougher run, whose opposed spins are slight within the atomic spheres, ended 1.8 meV per Ti below parallel spins, and isn't counted among the other states."]}}